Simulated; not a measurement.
{"material": "A free film of monoclinic (P2₁/c) Hf0.5Zr0.5O2 with (110) faces, 8 layers of cations thick, in a 1×2 cell, at its crystal's own lattice, bare", "series": ["A free film of monoclinic (P2₁/c) Hf0.5Zr0.5O2 with (110) faces, 8 layers of cations thick, at its crystal's own lattice, bare. What changes is the cell, in which a larger one allows more reconstructions.", "A free film of a compound in the phase monoclinic (P2₁/c) with (110) faces, 8 layers of cations thick, in a 1×2 cell, at its crystal's own lattice, bare. What changes is the compound."], "method": "Plane-wave PAW DFT in VASP 6.6.1, with static nuclei and a 600 eV cutoff, on a neutral periodic film of Zr16Hf16O64 with 14 Å of vacuum and a dipole correction. It was cut from the crystal's r²SCAN+rVV10 structure (indexed on a cell of 5.109, 5.208 and 5.269 Å at 90.0°, 99.2° and 90.0°), with a face of 5.269 × 14.590 Å at 96.4°. Hf and Zr fill alternate planes, which cross the film. Energies are on a 2×1 k-mesh that is shifted off Γ. Levels are on a 2×1 one with Γ, which can miss a band's edge, and so are HSE06's energies, as differences from r²SCAN+rVV10's. One-shot HSE06 is HSE06's energy and levels on r²SCAN+rVV10's orbitals, without self-consistency. There is no vibrational energy, substrate or electrode. The learned potential PET-MAD, with an electrostatic term of ours, relaxed 734 arrangements of a face on 1 cut between the layers of cations, with the inside held, and then 23 whole films. With its steps, r²SCAN+rVV10 relaxed 1 structure. No larger cell was searched, and no other phase unless the film fell into it. Every atom was free, with no symmetry. The other functionals' values are single points on that structure and on its crystal's. By our own marks, a film keeps its phase if at most a twentieth of its middle layers' bonds break, as few are new, and as vectors they lie within 0.42 Å of the crystal's on average. A bond that moves by over 1.2 Å counts as broken.", "known_errors": ["r²SCAN+rVV10's bare surface energies, as means over Wulff shapes, against 17 measured on oxides, nearly all by calorimetry on powders: 28% off on average (our mark is 25%), and 7 are too large in size; the changes between them are 79% off (mark 50%), and 37 of 49 go the right way. This missed our marks. The measurements disagree too: monoclinic ZrO2 has 3.45 J/m² by its heat of solution (Radha et al., 2009), and 1.93 by that of adsorbing water (Drazin and Castro, 2015).", "r²SCAN+rVV10's shifts of the outer atoms, against 18 from diffraction on TiO2, Al2O3, MgO and ZnO: 64% off on average (our mark is 40%), and 12 are too large in size; 16 of 18 have the right sign. This missed our marks.", "The crystals' ionisation energies in HSE06, one-shot or self-consistent, against 9 from photoemission on oxides and GaN: 7% off on average (our mark is 10%), and 3 are too large in size; the changes between them are 71% off (mark 50%), and 24 of 27 go the right way. This missed our marks.", "A search with twice the effort, from another seed, found a lower form, by over 0.02 J/m², in 0 of 40 bare films that keep their phase. The largest gain was 0.00 J/m², or 0% of their mean surface energy.", "The records give the forms so found, but a film with no such start may have missed as much.", "In PBEsol, Quantum ESPRESSO's energies for each area differ from VASP's by 1.1% on average, in 82 of our bare films.", "On average over the 306 of our bare Hf0.5Zr0.5O2 films that had both, one-shot HSE06 differs from self-consistent HSE06 by 0.2% in the energy for each area, +0.05 eV (+0.6%) in the ionisation energy and +0.13 eV (+2.4%) in the gap."], "thickness_at_the_crystal's_density_nm": 1.45, "r²SCAN+rVV10_phase": "Of the 156 bonds that its middle has as cut, it has broken 0, and it has made 0 new. As vectors they lie 0.10 Å from the crystal's. The coordination there is 6.7. So it keeps its phase.", "energies": {"about": "The film's energy over that of its crystal, for the area of its two faces, so it's their mean.", "surface_energy_J_per_m2": {"r²SCAN+rVV10": 1.802, "r²SCAN": 1.574, "PBEsol": 1.449, "LDA": 1.637, "one-shot HSE06": 1.441, "spread_as_percent_of_the_main_value": 20}, "the_compound's_usual_phase": "monoclinic (P2₁/c)", "the_film's_energy_over_that_phase's_crystal_meV_per_cation": {"r²SCAN+rVV10": 537.6, "r²SCAN": 469.4, "PBEsol": 431.8, "LDA": 488.3, "one-shot HSE06": 429.7}, "its_own_crystal's_part_of_that_meV_per_cation": {"r²SCAN+rVV10": 0.4, "r²SCAN": 0.3, "PBEsol": 0.1, "LDA": 0.3, "one-shot HSE06": 0.1}}, "r²SCAN+rVV10_stress": {"about": "The film's stress beyond its crystal's, as the mean of its two faces. It's positive where a face would shrink, and x is along the cell's first axis.", "surface_stress_N_per_m": {"xx": -2.59, "yy": 1.62, "xy": 0.23}}, "levels_eV": {"the_top's_vacuum_over_the_bottom's": {"r²SCAN+rVV10": -0.04, "r²SCAN": -0.04, "PBEsol": -0.04, "LDA": -0.02}, "about_the_edges": "Against the vacuum beside each face. The film's own edges are its last filled and first empty levels, wherever in the film they lie. The crystal's edges are those of the bulk, placed by the mean potential at the middle layers' cations, so they leave out surface states and confinement.", "the_film's_own_edges": {"r²SCAN+rVV10": {"top": {"ionisation_energy": 5.93, "electron_affinity": 1.8}, "bottom": {"ionisation_energy": 5.97, "electron_affinity": 1.84}, "gap": 4.13}, "one-shot HSE06": {"top": {"ionisation_energy": 6.67, "electron_affinity": 1.44}, "bottom": {"ionisation_energy": 6.72, "electron_affinity": 1.49}, "gap": 5.23}}, "the_crystal's_edges": {"r²SCAN+rVV10": {"top": {"ionisation_energy": 6.11, "electron_affinity": 1.79}, "bottom": {"ionisation_energy": 6.16, "electron_affinity": 1.83}, "gap": 4.32}, "one-shot HSE06": {"top": {"ionisation_energy": 6.84, "electron_affinity": 1.34}, "bottom": {"ionisation_energy": 6.89, "electron_affinity": 1.38}, "gap": 5.5}}}, "r²SCAN+rVV10_structure": {"about": "Coordinations are Hoppe's effective ones, with their weighted bond lengths. An anion's charge is Bader's, with its hydrogens'. A face's anions are those down to 1.2 Å under its outer layer of cations.", "space_group_within_0.05_A": "P1", "its_cut_leaves_two_like_faces": true, "the_crystal": {"coordination": 6.7, "bond_A": 2.134, "bader_charge_e": 2.66, "anions": ["8 O on 3 cations at 2.09 Å, -1.31 e", "8 O on 4 cations at 2.20 Å, -1.36 e"]}, "layers_of_cations_from_the_top": {"coordination": [5.3, 6.5, 6.7, 6.7, 6.7, 6.7, 6.5, 5.3], "bond_A": [2.072, 2.129, 2.125, 2.131, 2.131, 2.125, 2.129, 2.07], "bader_charge_e": [2.58, 2.64, 2.66, 2.66, 2.66, 2.66, 2.64, 2.59]}, "spacings_between_them_A": [1.267, 2.265, 1.431, 2.176, 1.432, 2.268, 1.258], "their_changes_from_the_crystal's_percent": [-16.2, 7.3, -5.4, 3.1, -5.3, 7.5, -16.8], "each_face's_anions_and_any_foreign_ones_inside": {"top": ["2 O on 2 cations at 1.99 Å, -1.24 e", "8 O on 3 cations at 2.11 Å, -1.31 e"], "bottom": ["2 O on 2 cations at 1.98 Å, -1.25 e", "8 O on 3 cations at 2.11 Å, -1.31 e"]}, "cell_A": [[5.269, 0.0, 0.0], [-1.634, 14.498, 0.0], [0.0, 0.0, 27.0]], "fractional_positions": {"O": "0.3681 0.2583 0.7402; 0.3681 0.7583 0.7402; 0.8927 0.2658 0.7380; 0.8926 0.7658 0.7380; 0.4961 0.9622 0.7354; 0.4961 0.4622 0.7354; 0.0188 0.0083 0.7275; 0.0188 0.5083 0.7275; 0.7590 0.1287 0.6847; 0.7590 0.6287 0.6847; 0.2727 0.1602 0.6650; 0.2727 0.6602 0.6650; 0.8960 0.8714 0.6624; 0.8960 0.3714 0.6624; 0.3895 0.3654 0.6582; 0.3895 0.8654 0.6582; 0.4730 0.0172 0.6090; 0.4730 0.5172 0.6090; 0.9763 0.0237 0.6058; 0.9763 0.5237 0.6058; 0.6112 0.7224 0.6034; 0.6112 0.2224 0.6034; 0.1247 0.7634 0.5810; 0.1247 0.2634 0.5810; 0.8305 0.8834 0.5538; 0.8305 0.3834 0.5538; 0.3444 0.9266 0.5315; 0.3444 0.4266 0.5315; 0.9823 0.6224 0.5265; 0.9823 0.1224 0.5265; 0.4848 0.6260 0.5250; 0.4848 0.1260 0.5250; 0.5545 0.7763 0.4742; 0.5545 0.2763 0.4742; 0.0567 0.7803 0.4725; 0.0567 0.2803 0.4725; 0.6995 0.4768 0.4692; 0.6995 0.9768 0.4692; 0.2137 0.5217 0.4461; 0.2137 0.0217 0.4461; 0.9208 0.1420 0.4182; 0.9208 0.6420 0.4182; 0.4332 0.6814 0.3970; 0.4332 0.1814 0.3970; 0.0623 0.3792 0.3935; 0.0623 0.8792 0.3935; 0.5653 0.3850 0.3905; 0.5653 0.8850 0.3905; 0.6487 0.5370 0.3415; 0.6487 0.0370 0.3415; 0.1438 0.5314 0.3372; 0.1438 0.0314 0.3372; 0.7694 0.2448 0.3347; 0.7694 0.7448 0.3347; 0.2809 0.7763 0.3145; 0.2809 0.2763 0.3145; 0.0306 0.3989 0.2729; 0.0306 0.8989 0.2729; 0.5523 0.4381 0.2651; 0.5523 0.9381 0.2651; 0.1428 0.1372 0.2617; 0.1428 0.6372 0.2617; 0.6705 0.6434 0.2598; 0.6705 0.1434 0.2598", "Hf": "0.0800 0.1505 0.7258; 0.0800 0.6505 0.7258; 0.6150 0.2536 0.6801; 0.6150 0.7536 0.6801; 0.1647 0.4025 0.5970; 0.1647 0.9025 0.5970; 0.7026 0.5085 0.5436; 0.7026 0.0085 0.5436; 0.2521 0.6595 0.4629; 0.2521 0.1595 0.4629; 0.7825 0.7666 0.4101; 0.7825 0.2666 0.4101; 0.3472 0.4159 0.3255; 0.3472 0.9159 0.3255; 0.8663 0.5244 0.2789; 0.8663 0.0244 0.2789", "Zr": "0.1732 0.3792 0.7222; 0.1732 0.8792 0.7222; 0.6917 0.9879 0.6740; 0.6917 0.4879 0.6740; 0.2554 0.6374 0.5894; 0.2554 0.1374 0.5894; 0.7866 0.7449 0.5368; 0.7866 0.2449 0.5368; 0.3353 0.3954 0.4563; 0.3353 0.8954 0.4563; 0.8741 0.5015 0.4030; 0.8741 0.0015 0.4030; 0.4220 0.6505 0.3196; 0.4220 0.1505 0.3196; 0.9568 0.2546 0.2730; 0.9568 0.7546 0.2730"}}, "run_times": ["a crystal's r²SCAN+rVV10 relaxation in VASP, with steps from PET-MAD, 2 runs (12 atoms): 255 to 263 s each on 16 vCPUs (AMD EPYC).", "a search of the faces with the learned potential PET-MAD, 4 runs (48 to 96 atoms): 259 to 1,151 s each on 16 vCPUs (AMD EPYC, Intel Xeon).", "a film's r²SCAN+rVV10 relaxation in VASP, with steps from PET-MAD (48 atoms): 281 s on 16 vCPUs (Intel Xeon).", "a film's r²SCAN+rVV10 relaxation in VASP, with steps from PET-MAD (96 atoms): 1,049 s on 32 vCPUs (Intel Xeon).", "relaxations with the learned potential PET-MAD (48 atoms): 29 s on 8 vCPUs (AMD EPYC).", "a film's single points in VASP, in r²SCAN+rVV10, r²SCAN, PBEsol and the LDA, with Bader's charges by critic2 (96 atoms): 1,579 s on 32 vCPUs (Intel Xeon).", "a film's one-shot HSE06 single point in VASP, after one in r²SCAN+rVV10 (96 atoms): 1,584 s on 32 vCPUs (Intel Xeon).", "a crystal's single points in VASP, in r²SCAN+rVV10, r²SCAN, PBEsol and the LDA, with Bader's charges by critic2, 3 runs (12 to 24 atoms): 261 to 456 s each on 16 vCPUs (AMD EPYC).", "a crystal's one-shot HSE06 single point in VASP, after one in r²SCAN+rVV10 (24 atoms): 188 s on 16 vCPUs (Intel Xeon).", "a crystal's one-shot HSE06 single point in VASP, after one in r²SCAN+rVV10, 2 runs (12 atoms): 180 to 210 s each on 8 vCPUs (AMD EPYC)."]}